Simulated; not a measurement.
{"material": "amorphous Ta₀.₆Dy₀.₄O₂.₁ on GaN", "family": "amorphous insulators on GaN and silicon carbide", "design": {"channel": "GaN", "host": "Ta", "guest": "Dy", "share": 0.4, "nitrogen": 0}, "what": "one periodic stack of amorphous Ta₀.₆Dy₀.₄O₂.₁ and GaN(0001), with two interfaces", "formula": "Dy13Ga120Ta19H18N120O76", "method": "Quenched from the melt with the learned potential PET-MAD, and partly relaxed in r²SCAN (our DFT code) with the channel's inner planes held. The barriers use this stack's line-up, HSE06 edges for the channel, and dielectric-dependent PBE0 edges for the vibrating glass. The channel is two mirrored halves, whose backs are capped with hydrogen and face each other across a gap.", "check_against_measurements": {"summary": "Barriers for holes were compared with 18 photoemission values from three groups, mostly of simple oxides on GaN. A change of insulator within one group's values was 0.63 eV off, against 1.03 eV for predicting no change, but among the metal oxides alone it was hardly better than predicting no change. Barriers for electrons failed the same check (1.6 eV off, no better than no change), and oxynitrides, the interface's own dipole and the other properties are unchecked.", "properties": {"barrier for holes": {"bar": "missed, with an error in a change of 0.63 eV, where 0.5 was allowed and predicting no change gives 1.03", "least_change_taken_as_resolved": "0.65 eV"}}, "failed": {"barrier for electrons": "an error in a change of 1.63 eV, against a bar of 0.50 and 1.60 for predicting no change"}}, "known_limit": "Against 12 measured cases on GaN and SiC, ten of this method's conduction edges were within about 0.8 eV, as often high as low. MgO's was about 3 eV too low, and that of an oxide of Al and Ti 1.5 eV too high. So a change in the barrier for electrons between insulators was no better than predicting none. Where our DFT code holds a lanthanide's 4f shell in the core, it uses pslibrary's PAW files with an added f projector. That projector was set by agreement with VASP, so a repeat in VASP isn't wholly independent.", "caveats": ["The learned potential treated Dy as Y. DFT has Dy with its 4f shell in the core, so the edges leave out any 4f levels.", "By our own rule, a cell is partly crystallised if its cations' strongest Bragg peak is over half a perfect crystal's. Glassy ones have 0.15 to 0.4 of it, and some lie between.", "The hybrid's gaps of these glasses can miss those of real films by about 2 eV either way. Silica's is 9.9 eV against a measured 8.9 (Afanas'ev and Stesmans, 2000), and MgO's barriers on GaN are 2.3 eV for holes and 0.1 for electrons, against a measured 1.2 and 2.8 (Supardan and colleagues, 2019)."], "against_photoemission": "This very pair wasn't compared. In the check's Ta₂O₅ on GaN, the insulator's conduction edge over the channel's valence edge is 0.78 eV above one group's measured value, and the barrier for holes is 0.44 eV above one group's measured value. This design may miss by another amount.", "quench_ps": 13.8, "partly_crystallised": false, "strongest_bragg_peak_of_the_cations": 0.277, "barriers_ev": {"electrons": 1.816, "holes": 0.985}, "r2scan_gap_at_one_k_point_ev": 2.179, "largest_force_left_ev_angstrom": 0.026, "structure_from_learned_potential": {"lattice_angstrom": [[9.567, 5.524, 0.0], [-9.567, 5.524, 0.0], [0.0, 0.0, 45.582]], "sites_fractional": [["Ga", 0.0036, 0.507, 0.6171], ["Ga", 0.1737, 0.8423, 0.6142], ["Ga", 0.0039, 0.0014, 0.6132], ["Ga", 0.1708, 0.3367, 0.6153], ["Ga", 0.3353, 0.6695, 0.6177], ["Ga", 0.3364, 0.1759, 0.614], ["Ga", 0.5004, 0.5018, 0.6158], ["Ga", 0.6657, 0.8355, 0.6161], ["Ga", 0.5048, 0.0087, 0.6159], ["Ga", 0.6707, 0.34, 0.6166], ["Ga", 0.8324, 0.6675, 0.6155], ["Ga", 0.8414, 0.1714, 0.6178], ["N", 0.172, 0.6736, 0.6023], ["N", 0.338, 0.0086, 0.601], ["N", 0.1684, 0.1701, 0.6002], ["N", 0.3356, 0.5042, 0.6015], ["N", 0.4996, 0.8389, 0.6023], ["N", 0.5041, 0.3383, 0.601], ["N", 0.6668, 0.6692, 0.6017], ["N", 0.8343, 0.0017, 0.6023], ["N", 0.6751, 0.1732, 0.6033], ["N", 0.8374, 0.5038, 0.6014], ["N", 0.0018, 0.8331, 0.6015], ["N", 0.0036, 0.3389, 0.6025], ["Ga", 0.1676, 0.667, 0.5591], ["Ga", 0.3342, 0.0012, 0.5583], ["Ga", 0.1673, 0.1676, 0.5579], ["Ga", 0.3338, 0.5008, 0.5588], ["Ga", 0.4993, 0.8336, 0.5592], ["Ga", 0.5011, 0.3344, 0.5584], ["Ga", 0.6665, 0.6668, 0.5588], ["Ga", 0.8327, 0.0003, 0.5589], ["Ga", 0.6684, 0.168, 0.5595], ["Ga", 0.8341, 0.5003, 0.5589], ["Ga", 0.9999, 0.8325, 0.5584], ["Ga", 0.0002, 0.3341, 0.5593], ["N", 0.0, 0.5, 0.5445], ["N", 0.1667, 0.8333, 0.5445], ["N", 0.0, 0.0, 0.5445], ["N", 0.1667, 0.3333, 0.5445], ["N", 0.3333, 0.6667, 0.5445], ["N", 0.3333, 0.1667, 0.5445], ["N", 0.5, 0.5, 0.5445], ["N", 0.6667, 0.8333, 0.5445], ["N", 0.5, 0.0, 0.5445], ["N", 0.6667, 0.3333, 0.5445], ["N", 0.8333, 0.6667, 0.5445], ["N", 0.8333, 0.1667, 0.5445], ["Ga", 0.0, 0.5, 0.5016], ["Ga", 0.1667, 0.8333, 0.5016], ["Ga", 0.0, 0.0, 0.5016], ["Ga", 0.1667, 0.3333, 0.5016], ["Ga", 0.3333, 0.6667, 0.5016], ["Ga", 0.3333, 0.1667, 0.5016], ["Ga", 0.5, 0.5, 0.5016], ["Ga", 0.6667, 0.8333, 0.5016], ["Ga", 0.5, 0.0, 0.5016], ["Ga", 0.6667, 0.3333, 0.5016], ["Ga", 0.8333, 0.6667, 0.5016], ["Ga", 0.8333, 0.1667, 0.5016], ["N", 0.1667, 0.6667, 0.4875], ["N", 0.3333, 1.0, 0.4875], ["N", 0.1667, 0.1667, 0.4875], ["N", 0.3333, 0.5, 0.4875], ["N", 0.5, 0.8333, 0.4875], ["N", 0.5, 0.3333, 0.4875], ["N", 0.6667, 0.6667, 0.4875], ["N", 0.8333, 1.0, 0.4875], ["N", 0.6667, 0.1667, 0.4875], ["N", 0.8333, 0.5, 0.4875], ["N", 0.0, 0.8333, 0.4875], ["N", 1.0, 0.3333, 0.4875], ["Ga", 0.1667, 0.6667, 0.4446], ["Ga", 0.3333, 1.0, 0.4446], ["Ga", 0.1667, 0.1667, 0.4446], ["Ga", 0.3333, 0.5, 0.4446], ["Ga", 0.5, 0.8333, 0.4446], ["Ga", 0.5, 0.3333, 0.4446], ["Ga", 0.6667, 0.6667, 0.4446], ["Ga", 0.8333, 1.0, 0.4446], ["Ga", 0.6667, 0.1667, 0.4446], ["Ga", 0.8333, 0.5, 0.4446], ["Ga", 0.0, 0.8333, 0.4446], ["Ga", 1.0, 0.3333, 0.4446], ["N", 0.0, 0.5, 0.4306], ["N", 0.1667, 0.8333, 0.4306], ["N", 0.0, 0.0, 0.4306], ["N", 0.1667, 0.3333, 0.4306], ["N", 0.3333, 0.6667, 0.4306], ["N", 0.3333, 0.1667, 0.4306], ["N", 0.5, 0.5, 0.4306], ["N", 0.6667, 0.8333, 0.4306], ["N", 0.5, 0.0, 0.4306], ["N", 0.6667, 0.3333, 0.4306], ["N", 0.8333, 0.6667, 0.4306], ["N", 0.8333, 0.1667, 0.4306], ["Ga", 0.0, 0.5, 0.3876], ["Ga", 0.1667, 0.8333, 0.3876], ["Ga", 0.0, 0.0, 0.3876], ["Ga", 0.1667, 0.3333, 0.3876], ["Ga", 0.3333, 0.6667, 0.3876], ["Ga", 0.3333, 0.1667, 0.3876], ["Ga", 0.5, 0.5, 0.3876], ["Ga", 0.6667, 0.8333, 0.3876], ["Ga", 0.5, 0.0, 0.3876], ["Ga", 0.6667, 0.3333, 0.3876], ["Ga", 0.8333, 0.6667, 0.3876], ["Ga", 0.8333, 0.1667, 0.3876], ["N", 0.1667, 0.6667, 0.3736], ["N", 0.3333, 1.0, 0.3736], ["N", 0.1667, 0.1667, 0.3736], ["N", 0.3333, 0.5, 0.3736], ["N", 0.5, 0.8333, 0.3736], ["N", 0.5, 0.3333, 0.3736], ["N", 0.6667, 0.6667, 0.3736], ["N", 0.8333, 1.0, 0.3736], ["N", 0.6667, 0.1667, 0.3736], ["N", 0.8333, 0.5, 0.3736], ["N", 0.0, 0.8333, 0.3736], ["N", 1.0, 0.3333, 0.3736], ["H", 0.3333, 1.0, 0.3512], ["H", 0.1667, 0.1667, 0.3512], ["H", 0.3333, 0.5, 0.3512], ["H", 0.5, 0.8333, 0.3512], ["H", 0.6667, 0.6667, 0.3512], ["H", 0.6667, 0.1667, 0.3512], ["H", 0.8333, 0.5, 0.3512], ["H", 0.0, 0.8333, 0.3512], ["H", 1.0, 0.3333, 0.3512], ["Ga", 0.9982, 0.5012, 0.9982], ["Ga", 0.1624, 0.831, 0.9985], ["Ga", 0.9944, 0.996, 0.0008], ["Ga", 0.1617, 0.3318, 0.9991], ["Ga", 0.3325, 0.6639, 0.9983], ["Ga", 0.332, 0.1641, 0.0073], ["Ga", 0.4994, 0.4996, 0.0001], ["Ga", 0.6605, 0.8282, 0.0003], ["Ga", 0.4995, 0.9973, 0.9985], ["Ga", 0.6664, 0.3306, 0.9987], ["Ga", 0.8324, 0.6672, 0.001], ["Ga", 0.8292, 0.1646, 0.0019], ["N", 0.1675, 0.6664, 0.0128], ["N", 0.3302, 0.9959, 0.0136], ["N", 0.1632, 0.1643, 0.0135], ["N", 0.3293, 0.4951, 0.0134], ["N", 0.4959, 0.8295, 0.0139], ["N", 0.4992, 0.3321, 0.014], ["N", 0.6648, 0.6642, 0.0149], ["N", 0.8284, 0.9957, 0.0146], ["N", 0.6633, 0.1654, 0.0147], ["N", 0.831, 0.499, 0.0136], ["N", 0.9995, 0.8344, 0.0148], ["N", 0.998, 0.3351, 0.0137], ["Ga", 0.167, 0.6663, 0.056], ["Ga", 0.3331, 0.9972, 0.0572], ["Ga", 0.1647, 0.1666, 0.0576], ["Ga", 0.3328, 0.4998, 0.0564], ["Ga", 0.4994, 0.8326, 0.0566], ["Ga", 0.5022, 0.3352, 0.0575], ["Ga", 0.6669, 0.6668, 0.0572], ["Ga", 0.8321, 0.999, 0.0572], ["Ga", 0.6659, 0.1665, 0.0569], ["Ga", 0.8335, 0.4997, 0.0565], ["Ga", 0.0003, 0.8334, 0.0571], ["Ga", 0.9998, 0.3345, 0.0566], ["N", 0.0, 0.5, 0.071], ["N", 0.1667, 0.8333, 0.071], ["N", 0.0, 0.0, 0.071], ["N", 0.1667, 0.3333, 0.071], ["N", 0.3333, 0.6667, 0.071], ["N", 0.3333, 0.1667, 0.071], ["N", 0.5, 0.5, 0.071], ["N", 0.6667, 0.8333, 0.071], ["N", 0.5, 0.0, 0.071], ["N", 0.6667, 0.3333, 0.071], ["N", 0.8333, 0.6667, 0.071], ["N", 0.8333, 0.1667, 0.071], ["Ga", 0.0, 0.5, 0.114], ["Ga", 0.1667, 0.8333, 0.114], ["Ga", 0.0, 0.0, 0.114], ["Ga", 0.1667, 0.3333, 0.114], ["Ga", 0.3333, 0.6667, 0.114], ["Ga", 0.3333, 0.1667, 0.114], ["Ga", 0.5, 0.5, 0.114], ["Ga", 0.6667, 0.8333, 0.114], ["Ga", 0.5, 0.0, 0.114], ["Ga", 0.6667, 0.3333, 0.114], ["Ga", 0.8333, 0.6667, 0.114], ["Ga", 0.8333, 0.1667, 0.114], ["N", 0.1667, 0.6667, 0.128], ["N", 0.3333, 1.0, 0.128], ["N", 0.1667, 0.1667, 0.128], ["N", 0.3333, 0.5, 0.128], ["N", 0.5, 0.8333, 0.128], ["N", 0.5, 0.3333, 0.128], ["N", 0.6667, 0.6667, 0.128], ["N", 0.8333, 1.0, 0.128], ["N", 0.6667, 0.1667, 0.128], ["N", 0.8333, 0.5, 0.128], ["N", 0.0, 0.8333, 0.128], ["N", 1.0, 0.3333, 0.128], ["Ga", 0.1667, 0.6667, 0.1709], ["Ga", 0.3333, 1.0, 0.1709], ["Ga", 0.1667, 0.1667, 0.1709], ["Ga", 0.3333, 0.5, 0.1709], ["Ga", 0.5, 0.8333, 0.1709], ["Ga", 0.5, 0.3333, 0.1709], ["Ga", 0.6667, 0.6667, 0.1709], ["Ga", 0.8333, 1.0, 0.1709], ["Ga", 0.6667, 0.1667, 0.1709], ["Ga", 0.8333, 0.5, 0.1709], ["Ga", 0.0, 0.8333, 0.1709], ["Ga", 1.0, 0.3333, 0.1709], ["N", 0.0, 0.5, 0.185], ["N", 0.1667, 0.8333, 0.185], ["N", 0.0, 0.0, 0.185], ["N", 0.1667, 0.3333, 0.185], ["N", 0.3333, 0.6667, 0.185], ["N", 0.3333, 0.1667, 0.185], ["N", 0.5, 0.5, 0.185], ["N", 0.6667, 0.8333, 0.185], ["N", 0.5, 0.0, 0.185], ["N", 0.6667, 0.3333, 0.185], ["N", 0.8333, 0.6667, 0.185], ["N", 0.8333, 0.1667, 0.185], ["Ga", 0.0, 0.5, 0.2279], ["Ga", 0.1667, 0.8333, 0.2279], ["Ga", 0.0, 0.0, 0.2279], ["Ga", 0.1667, 0.3333, 0.2279], ["Ga", 0.3333, 0.6667, 0.2279], ["Ga", 0.3333, 0.1667, 0.2279], ["Ga", 0.5, 0.5, 0.2279], ["Ga", 0.6667, 0.8333, 0.2279], ["Ga", 0.5, 0.0, 0.2279], ["Ga", 0.6667, 0.3333, 0.2279], ["Ga", 0.8333, 0.6667, 0.2279], ["Ga", 0.8333, 0.1667, 0.2279], ["N", 0.1667, 0.6667, 0.242], ["N", 0.3333, 1.0, 0.242], ["N", 0.1667, 0.1667, 0.242], ["N", 0.3333, 0.5, 0.242], ["N", 0.5, 0.8333, 0.242], ["N", 0.5, 0.3333, 0.242], ["N", 0.6667, 0.6667, 0.242], ["N", 0.8333, 1.0, 0.242], ["N", 0.6667, 0.1667, 0.242], ["N", 0.8333, 0.5, 0.242], ["N", 0.0, 0.8333, 0.242], ["N", 1.0, 0.3333, 0.242], ["H", 0.3333, 1.0, 0.2643], ["H", 0.1667, 0.1667, 0.2643], ["H", 0.3333, 0.5, 0.2643], ["H", 0.5, 0.8333, 0.2643], ["H", 0.6667, 0.6667, 0.2643], ["H", 0.6667, 0.1667, 0.2643], ["H", 0.8333, 0.5, 0.2643], ["H", 0.0, 0.8333, 0.2643], ["H", 1.0, 0.3333, 0.2643], ["Dy", 0.359, 0.7951, 0.812], ["O", 0.4922, 0.4963, 0.657], ["O", 0.6226, 0.491, 0.8681], ["O", 0.7992, 0.3525, 0.7663], ["O", 0.8025, 0.9729, 0.9148], ["Dy", 0.9608, 0.5421, 0.7434], ["O", 0.6198, 0.0518, 0.8861], ["O", 0.8219, 0.0532, 0.8532], ["O", 0.8949, 0.2538, 0.9106], ["Ta", 0.3386, 0.3262, 0.6862], ["O", 0.6367, 0.6472, 0.7016], ["O", 0.5526, 0.1574, 0.8318], ["O", 0.7321, 0.1012, 0.731], ["O", 0.1815, 0.5952, 0.8338], ["Ta", 0.8646, 0.2128, 0.7567], ["O", 0.0774, 0.171, 0.9017], ["O", 0.9338, 0.0876, 0.7662], ["O", 0.3531, 0.6406, 0.9585], ["O", 0.3578, 0.9383, 0.7089], ["O", 0.3157, 0.1494, 0.7092], ["O", 0.0288, 0.6595, 0.7841], ["O", 0.6703, 0.3757, 0.6557], ["O", 0.8815, 0.1698, 0.6584], ["Ta", 0.9999, 0.1224, 0.6785], ["O", 0.3278, 0.3952, 0.8322], ["O", 0.8294, 0.1567, 0.9619], ["O", 0.5169, 0.7684, 0.9025], ["O", 0.3931, 0.464, 0.9092], ["Ta", 0.1965, 0.451, 0.8156], ["Dy", 0.0217, 0.705, 0.682], ["Ta", 0.3738, 0.2128, 0.7524], ["Ta", 0.8204, 0.832, 0.936], ["O", 0.5545, 0.8441, 0.8391], ["Dy", 0.144, 0.8663, 0.8697], ["O", 0.1749, 0.8704, 0.8217], ["Ta", 0.4748, 0.0992, 0.8685], ["O", 0.6582, 0.3234, 0.9589], ["O", 0.1766, 0.319, 0.6557], ["Dy", 0.4975, 0.6299, 0.7549], ["O", 0.7227, 0.4227, 0.8117], ["Dy", 0.7173, 0.8725, 0.8023], ["O", 0.3403, 0.1936, 0.6554], ["Dy", 0.5067, 0.9527, 0.7425], ["O", 0.9641, 0.9963, 0.9594], ["O", 0.122, 0.6343, 0.7114], ["Dy", 0.6576, 0.1466, 0.9328], ["O", 0.3814, 0.3822, 0.7537], ["Dy", 0.1421, 0.4761, 0.6891], ["O", 0.2094, 0.068, 0.7675], ["Ta", 0.9775, 0.1642, 0.9357], ["Ta", 0.788, 0.6512, 0.8789], ["O", 0.3032, 0.1125, 0.8706], ["O", 0.8272, 0.5461, 0.708], ["O", 0.4888, 0.7699, 0.7166], ["O", 0.8559, 0.3415, 0.8538], ["Dy", 0.5467, 0.4618, 0.8205], ["Ta", 0.9204, 0.919, 0.7478], ["O", 0.7352, 0.8048, 0.753], ["Ta", 0.1264, 0.8639, 0.7822], ["O", 0.5111, 0.5021, 0.96], ["O", 0.0203, 0.8208, 0.7386], ["Dy", 0.6019, 0.4227, 0.9249], ["Ta", 0.6343, 0.2451, 0.7917], ["O", 0.0249, 0.5352, 0.6568], ["O", 0.5262, 0.1665, 0.7537], ["O", 0.5377, 0.2222, 0.903], ["O", 0.9462, 0.8159, 0.9074], ["O", 0.5061, 0.9981, 0.9597], ["O", 0.825, 0.5463, 0.9103], ["Ta", 0.3466, 0.0291, 0.6774], ["O", 0.6726, 0.6618, 0.9164], ["O", 0.1494, 0.2445, 0.7046], ["O", 0.7457, 0.7909, 0.8644], ["O", 0.4683, 0.2727, 0.7925], ["O", 0.3053, 0.8792, 0.7727], ["O", 0.1942, 0.8806, 0.6562], ["O", 0.3592, 0.907, 0.864], ["O", 0.9928, 0.3587, 0.7312], ["O", 0.6333, 0.8181, 0.6557], ["Ta", 0.5051, 0.6865, 0.6822], ["O", 0.1232, 0.713, 0.903], ["Ta", 0.0075, 0.672, 0.9345], ["O", 0.0006, 0.53, 0.9583], ["O", 0.5279, 0.8325, 0.7789], ["Ta", 0.9179, 0.2335, 0.8694], ["O", 0.9156, 0.99, 0.7084], ["O", 0.9313, 0.6774, 0.853], ["O", 0.6524, 0.7913, 0.9599], ["O", 0.4946, 0.0447, 0.6556], ["Dy", 0.9452, 0.5221, 0.8231], ["Ta", 0.6811, 0.512, 0.6823], ["O", 0.8541, 0.7008, 0.9608], ["O", 0.5169, 0.3757, 0.7037], ["O", 0.3516, 0.499, 0.7017], ["Ta", 0.648, 0.8953, 0.8744], ["O", 0.1229, 0.2895, 0.9596], ["O", 0.3157, 0.5764, 0.7877], ["O", 0.9565, 0.8839, 0.7894], ["O", 0.0223, 0.3612, 0.7977], ["O", 0.8258, 0.6638, 0.6562], ["O", 0.3373, 0.6491, 0.6582], ["Dy", 0.2689, 0.297, 0.8768], ["O", 0.7098, 0.1197, 0.7906], ["Ta", 0.4764, 0.6281, 0.9327], ["O", 0.1342, 0.822, 0.9591], ["O", 0.1022, 0.3304, 0.856], ["O", 0.6094, 0.6465, 0.7979], ["O", 0.0289, 0.0094, 0.6536]]}, "structure_after_r2scan": {"lattice_angstrom": [[9.567, 5.524, 0.0], [-9.567, 5.524, 0.0], [0.0, 0.0, 45.582]], "sites_fractional": [["Ga", 0.0058, 0.5092, 0.6183], ["Ga", 0.1707, 0.8405, 0.6137], ["Ga", 0.0031, 0.0013, 0.6136], ["Ga", 0.1704, 0.3356, 0.6153], ["Ga", 0.3358, 0.668, 0.6172], ["Ga", 0.3364, 0.1746, 0.6136], ["Ga", 0.5004, 0.5003, 0.6155], ["Ga", 0.6667, 0.8355, 0.6156], ["Ga", 0.5037, 0.006, 0.6159], ["Ga", 0.6717, 0.3398, 0.6164], ["Ga", 0.836, 0.668, 0.6171], ["Ga", 0.8418, 0.1722, 0.6179], ["N", 0.1729, 0.6738, 0.6021], ["N", 0.338, 0.0074, 0.601], ["N", 0.1682, 0.169, 0.6003], ["N", 0.3357, 0.5026, 0.6013], ["N", 0.4998, 0.8376, 0.6021], ["N", 0.5046, 0.3373, 0.6009], ["N", 0.6692, 0.6684, 0.6023], ["N", 0.8348, 0.0027, 0.6022], ["N", 0.6738, 0.1715, 0.6035], ["N", 0.8394, 0.5045, 0.6019], ["N", 0.0005, 0.8336, 0.6013], ["N", 0.0041, 0.3402, 0.6027], ["Ga", 0.1675, 0.6668, 0.5592], ["Ga", 0.3343, 0.001, 0.5583], ["Ga", 0.167, 0.1674, 0.558], ["Ga", 0.3337, 0.5005, 0.5588], ["Ga", 0.4992, 0.8335, 0.5591], ["Ga", 0.5012, 0.3344, 0.5584], ["Ga", 0.6673, 0.6667, 0.5592], ["Ga", 0.833, 0.0007, 0.559], ["Ga", 0.6682, 0.1677, 0.5596], ["Ga", 0.8348, 0.5009, 0.5593], ["Ga", 0.9993, 0.8325, 0.5585], ["Ga", 0.0003, 0.3347, 0.5596], ["N", 0.0, 0.5, 0.5445], ["N", 0.1667, 0.8333, 0.5445], ["N", 0.0, 0.0, 0.5445], ["N", 0.1667, 0.3333, 0.5445], ["N", 0.3333, 0.6667, 0.5445], ["N", 0.3333, 0.1667, 0.5445], ["N", 0.5, 0.5, 0.5445], ["N", 0.6667, 0.8333, 0.5445], ["N", 0.5, 0.0, 0.5445], ["N", 0.6667, 0.3333, 0.5445], ["N", 0.8333, 0.6667, 0.5445], ["N", 0.8333, 0.1667, 0.5445], ["Ga", 0.0, 0.5, 0.5016], ["Ga", 0.1667, 0.8333, 0.5016], ["Ga", 0.0, 0.0, 0.5016], ["Ga", 0.1667, 0.3333, 0.5016], ["Ga", 0.3333, 0.6667, 0.5016], ["Ga", 0.3333, 0.1667, 0.5016], ["Ga", 0.5, 0.5, 0.5016], ["Ga", 0.6667, 0.8333, 0.5016], ["Ga", 0.5, 0.0, 0.5016], ["Ga", 0.6667, 0.3333, 0.5016], ["Ga", 0.8333, 0.6667, 0.5016], ["Ga", 0.8333, 0.1667, 0.5016], ["N", 0.1667, 0.6667, 0.4875], ["N", 0.3333, 1.0, 0.4875], ["N", 0.1667, 0.1667, 0.4875], ["N", 0.3333, 0.5, 0.4875], ["N", 0.5, 0.8333, 0.4875], ["N", 0.5, 0.3333, 0.4875], ["N", 0.6667, 0.6667, 0.4875], ["N", 0.8333, 1.0, 0.4875], ["N", 0.6667, 0.1667, 0.4875], ["N", 0.8333, 0.5, 0.4875], ["N", 0.0, 0.8333, 0.4875], ["N", 1.0, 0.3333, 0.4875], ["Ga", 0.1667, 0.6667, 0.4446], ["Ga", 0.3333, 1.0, 0.4446], ["Ga", 0.1667, 0.1667, 0.4446], ["Ga", 0.3333, 0.5, 0.4446], ["Ga", 0.5, 0.8333, 0.4446], ["Ga", 0.5, 0.3333, 0.4446], ["Ga", 0.6667, 0.6667, 0.4446], ["Ga", 0.8333, 1.0, 0.4446], ["Ga", 0.6667, 0.1667, 0.4446], ["Ga", 0.8333, 0.5, 0.4446], ["Ga", 0.0, 0.8333, 0.4446], ["Ga", 1.0, 0.3333, 0.4446], ["N", 0.0, 0.5, 0.4306], ["N", 0.1667, 0.8333, 0.4306], ["N", 0.0, 0.0, 0.4306], ["N", 0.1667, 0.3333, 0.4306], ["N", 0.3333, 0.6667, 0.4306], ["N", 0.3333, 0.1667, 0.4306], ["N", 0.5, 0.5, 0.4306], ["N", 0.6667, 0.8333, 0.4306], ["N", 0.5, 0.0, 0.4306], ["N", 0.6667, 0.3333, 0.4306], ["N", 0.8333, 0.6667, 0.4306], ["N", 0.8333, 0.1667, 0.4306], ["Ga", 0.0, 0.5, 0.3876], ["Ga", 0.1667, 0.8333, 0.3876], ["Ga", 0.0, 0.0, 0.3876], ["Ga", 0.1667, 0.3333, 0.3876], ["Ga", 0.3333, 0.6667, 0.3876], ["Ga", 0.3333, 0.1667, 0.3876], ["Ga", 0.5, 0.5, 0.3876], ["Ga", 0.6667, 0.8333, 0.3876], ["Ga", 0.5, 0.0, 0.3876], ["Ga", 0.6667, 0.3333, 0.3876], ["Ga", 0.8333, 0.6667, 0.3876], ["Ga", 0.8333, 0.1667, 0.3876], ["N", 0.1667, 0.6667, 0.3736], ["N", 0.3333, 1.0, 0.3736], ["N", 0.1667, 0.1667, 0.3736], ["N", 0.3333, 0.5, 0.3736], ["N", 0.5, 0.8333, 0.3736], ["N", 0.5, 0.3333, 0.3736], ["N", 0.6667, 0.6667, 0.3736], ["N", 0.8333, 1.0, 0.3736], ["N", 0.6667, 0.1667, 0.3736], ["N", 0.8333, 0.5, 0.3736], ["N", 0.0, 0.8333, 0.3736], ["N", 1.0, 0.3333, 0.3736], ["H", 0.3333, 1.0, 0.3512], ["H", 0.1667, 0.1667, 0.3512], ["H", 0.3333, 0.5, 0.3512], ["H", 0.5, 0.8333, 0.3512], ["H", 0.6667, 0.6667, 0.3512], ["H", 0.6667, 0.1667, 0.3512], ["H", 0.8333, 0.5, 0.3512], ["H", 0.0, 0.8333, 0.3512], ["H", 1.0, 0.3333, 0.3512], ["Ga", 0.9972, 0.4992, 0.9981], ["Ga", 0.1613, 0.8287, 0.9979], ["Ga", 0.9932, 0.9938, 0.0003], ["Ga", 0.1607, 0.3298, 0.9987], ["Ga", 0.3317, 0.6617, 0.9978], ["Ga", 0.3315, 0.1626, 0.0069], ["Ga", 0.4982, 0.4973, 0.9997], ["Ga", 0.6593, 0.8258, 0.9999], ["Ga", 0.4984, 0.9948, 0.998], ["Ga", 0.665, 0.328, 0.9983], ["Ga", 0.8313, 0.6651, 0.0008], ["Ga", 0.8281, 0.1625, 0.0016], ["N", 0.1668, 0.6645, 0.0126], ["N", 0.3292, 0.9941, 0.0133], ["N", 0.1621, 0.1623, 0.0132], ["N", 0.3285, 0.4931, 0.0132], ["N", 0.4952, 0.8271, 0.0137], ["N", 0.4988, 0.3306, 0.0139], ["N", 0.6638, 0.6621, 0.0147], ["N", 0.8277, 0.9936, 0.0143], ["N", 0.6624, 0.1632, 0.0145], ["N", 0.8301, 0.4969, 0.0133], ["N", 0.9988, 0.8327, 0.0145], ["N", 0.9972, 0.333, 0.0135], ["Ga", 0.167, 0.6661, 0.0558], ["Ga", 0.333, 0.9968, 0.057], ["Ga", 0.1644, 0.1664, 0.0573], ["Ga", 0.3327, 0.4996, 0.0562], ["Ga", 0.4993, 0.8323, 0.0563], ["Ga", 0.5022, 0.3351, 0.0573], ["Ga", 0.6668, 0.6666, 0.057], ["Ga", 0.8318, 0.9986, 0.057], ["Ga", 0.6657, 0.1663, 0.0567], ["Ga", 0.8332, 0.4995, 0.0563], ["Ga", 0.0002, 0.8332, 0.0569], ["Ga", 0.9997, 0.3342, 0.0565], ["N", 0.0, 0.5, 0.071], ["N", 0.1667, 0.8333, 0.071], ["N", 0.0, 0.0, 0.071], ["N", 0.1667, 0.3333, 0.071], ["N", 0.3333, 0.6667, 0.071], ["N", 0.3333, 0.1667, 0.071], ["N", 0.5, 0.5, 0.071], ["N", 0.6667, 0.8333, 0.071], ["N", 0.5, 0.0, 0.071], ["N", 0.6667, 0.3333, 0.071], ["N", 0.8333, 0.6667, 0.071], ["N", 0.8333, 0.1667, 0.071], ["Ga", 0.0, 0.5, 0.114], ["Ga", 0.1667, 0.8333, 0.114], ["Ga", 0.0, 0.0, 0.114], ["Ga", 0.1667, 0.3333, 0.114], ["Ga", 0.3333, 0.6667, 0.114], ["Ga", 0.3333, 0.1667, 0.114], ["Ga", 0.5, 0.5, 0.114], ["Ga", 0.6667, 0.8333, 0.114], ["Ga", 0.5, 0.0, 0.114], ["Ga", 0.6667, 0.3333, 0.114], ["Ga", 0.8333, 0.6667, 0.114], ["Ga", 0.8333, 0.1667, 0.114], ["N", 0.1667, 0.6667, 0.128], ["N", 0.3333, 1.0, 0.128], ["N", 0.1667, 0.1667, 0.128], ["N", 0.3333, 0.5, 0.128], ["N", 0.5, 0.8333, 0.128], ["N", 0.5, 0.3333, 0.128], ["N", 0.6667, 0.6667, 0.128], ["N", 0.8333, 1.0, 0.128], ["N", 0.6667, 0.1667, 0.128], ["N", 0.8333, 0.5, 0.128], ["N", 0.0, 0.8333, 0.128], ["N", 1.0, 0.3333, 0.128], ["Ga", 0.1667, 0.6667, 0.1709], ["Ga", 0.3333, 1.0, 0.1709], ["Ga", 0.1667, 0.1667, 0.1709], ["Ga", 0.3333, 0.5, 0.1709], ["Ga", 0.5, 0.8333, 0.1709], ["Ga", 0.5, 0.3333, 0.1709], ["Ga", 0.6667, 0.6667, 0.1709], ["Ga", 0.8333, 1.0, 0.1709], ["Ga", 0.6667, 0.1667, 0.1709], ["Ga", 0.8333, 0.5, 0.1709], ["Ga", 0.0, 0.8333, 0.1709], ["Ga", 1.0, 0.3333, 0.1709], ["N", 0.0, 0.5, 0.185], ["N", 0.1667, 0.8333, 0.185], ["N", 0.0, 0.0, 0.185], ["N", 0.1667, 0.3333, 0.185], ["N", 0.3333, 0.6667, 0.185], ["N", 0.3333, 0.1667, 0.185], ["N", 0.5, 0.5, 0.185], ["N", 0.6667, 0.8333, 0.185], ["N", 0.5, 0.0, 0.185], ["N", 0.6667, 0.3333, 0.185], ["N", 0.8333, 0.6667, 0.185], ["N", 0.8333, 0.1667, 0.185], ["Ga", 0.0, 0.5, 0.2279], ["Ga", 0.1667, 0.8333, 0.2279], ["Ga", 0.0, 0.0, 0.2279], ["Ga", 0.1667, 0.3333, 0.2279], ["Ga", 0.3333, 0.6667, 0.2279], ["Ga", 0.3333, 0.1667, 0.2279], ["Ga", 0.5, 0.5, 0.2279], ["Ga", 0.6667, 0.8333, 0.2279], ["Ga", 0.5, 0.0, 0.2279], ["Ga", 0.6667, 0.3333, 0.2279], ["Ga", 0.8333, 0.6667, 0.2279], ["Ga", 0.8333, 0.1667, 0.2279], ["N", 0.1667, 0.6667, 0.242], ["N", 0.3333, 1.0, 0.242], ["N", 0.1667, 0.1667, 0.242], ["N", 0.3333, 0.5, 0.242], ["N", 0.5, 0.8333, 0.242], ["N", 0.5, 0.3333, 0.242], ["N", 0.6667, 0.6667, 0.242], ["N", 0.8333, 1.0, 0.242], ["N", 0.6667, 0.1667, 0.242], ["N", 0.8333, 0.5, 0.242], ["N", 0.0, 0.8333, 0.242], ["N", 1.0, 0.3333, 0.242], ["H", 0.3333, 1.0, 0.2643], ["H", 0.1667, 0.1667, 0.2643], ["H", 0.3333, 0.5, 0.2643], ["H", 0.5, 0.8333, 0.2643], ["H", 0.6667, 0.6667, 0.2643], ["H", 0.6667, 0.1667, 0.2643], ["H", 0.8333, 0.5, 0.2643], ["H", 0.0, 0.8333, 0.2643], ["H", 1.0, 0.3333, 0.2643], ["Dy", 0.3471, 0.786, 0.8113], ["O", 0.4899, 0.4894, 0.6564], ["O", 0.6187, 0.4806, 0.867], ["O", 0.7647, 0.3118, 0.7602], ["O", 0.7998, 0.9669, 0.9145], ["Dy", 0.9578, 0.4995, 0.7454], ["O", 0.6065, 0.0375, 0.8857], ["O", 0.8127, 0.0421, 0.8532], ["O", 0.8853, 0.2449, 0.9108], ["Ta", 0.3494, 0.3246, 0.6867], ["O", 0.6508, 0.6469, 0.6981], ["O", 0.5385, 0.1427, 0.8312], ["O", 0.6805, 0.0583, 0.7262], ["O", 0.1791, 0.5904, 0.8346], ["Ta", 0.8176, 0.1671, 0.7507], ["O", 0.0676, 0.1754, 0.8999], ["O", 0.8824, 0.0474, 0.7673], ["O", 0.3484, 0.6335, 0.9581], ["O", 0.2995, 0.8941, 0.7057], ["O", 0.3287, 0.1443, 0.7093], ["O", 0.9986, 0.6385, 0.783], ["O", 0.6767, 0.3727, 0.6555], ["O", 0.8831, 0.1764, 0.6582], ["Ta", 0.9995, 0.1277, 0.679], ["O", 0.3299, 0.3974, 0.8316], ["O", 0.824, 0.151, 0.9616], ["O", 0.511, 0.7571, 0.9017], ["O", 0.3869, 0.4549, 0.9085], ["Ta", 0.189, 0.4467, 0.8153], ["Dy", 0.0437, 0.7131, 0.6886], ["Ta", 0.3568, 0.1942, 0.7532], ["Ta", 0.8141, 0.8253, 0.9356], ["O", 0.5459, 0.8351, 0.8376], ["Dy", 0.1347, 0.8552, 0.8691], ["O", 0.1571, 0.8513, 0.8206], ["Ta", 0.4646, 0.0863, 0.8683], ["O", 0.6507, 0.3135, 0.9586], ["O", 0.1729, 0.3156, 0.6556], ["Dy", 0.4805, 0.6122, 0.7542], ["O", 0.7195, 0.4048, 0.809], ["Dy", 0.7023, 0.8715, 0.7983], ["O", 0.3388, 0.1881, 0.6551], ["Dy", 0.4571, 0.9145, 0.7393], ["O", 0.9608, 0.9915, 0.9588], ["O", 0.1246, 0.6097, 0.7156], ["Dy", 0.651, 0.139, 0.932], ["O", 0.3683, 0.366, 0.7522], ["Dy", 0.1508, 0.474, 0.6867], ["O", 0.1909, 0.0499, 0.7674], ["Ta", 0.9718, 0.1596, 0.9359], ["Ta", 0.7802, 0.6413, 0.8789], ["O", 0.2918, 0.1, 0.8699], ["O", 0.8396, 0.5332, 0.7094], ["O", 0.4823, 0.7547, 0.7149], ["O", 0.8564, 0.3295, 0.8547], ["Dy", 0.547, 0.4574, 0.8192], ["Ta", 0.8985, 0.8964, 0.7455], ["O", 0.715, 0.7763, 0.7496], ["Ta", 0.1018, 0.8404, 0.7815], ["O", 0.506, 0.4938, 0.9597], ["O", 0.0093, 0.8125, 0.7349], ["Dy", 0.5948, 0.4128, 0.9247], ["Ta", 0.6186, 0.2238, 0.7906], ["O", 0.039, 0.5454, 0.6576], ["O", 0.4943, 0.1285, 0.7553], ["O", 0.5278, 0.2119, 0.9025], ["O", 0.9391, 0.8073, 0.907], ["O", 0.501, 0.991, 0.9593], ["O", 0.8177, 0.5375, 0.9106], ["Ta", 0.3354, 0.0194, 0.6761], ["O", 0.666, 0.6523, 0.9164], ["O", 0.1606, 0.2355, 0.704], ["O", 0.7356, 0.7788, 0.8646], ["O", 0.4614, 0.2658, 0.7916], ["O", 0.2753, 0.8475, 0.771], ["O", 0.1803, 0.8807, 0.6545], ["O", 0.347, 0.8947, 0.8626], ["O", 0.9621, 0.3074, 0.7271], ["O", 0.6341, 0.8181, 0.655], ["Ta", 0.5111, 0.6792, 0.6808], ["O", 0.1134, 0.702, 0.9025], ["Ta", 0.0015, 0.6643, 0.9346], ["O", 0.9948, 0.5216, 0.958], ["O", 0.5082, 0.8185, 0.7763], ["Ta", 0.9173, 0.2197, 0.8701], ["O", 0.9085, 0.999, 0.7097], ["O", 0.9232, 0.6672, 0.8532], ["O", 0.6484, 0.7856, 0.9597], ["O", 0.4842, 0.0273, 0.6564], ["Dy", 0.937, 0.5097, 0.8242], ["Ta", 0.6995, 0.5096, 0.6832], ["O", 0.8507, 0.695, 0.9606], ["O", 0.5276, 0.3772, 0.7035], ["O", 0.3577, 0.4949, 0.7015], ["Ta", 0.6392, 0.8839, 0.8729], ["O", 0.1192, 0.2851, 0.9593], ["O", 0.3048, 0.5682, 0.7866], ["O", 0.9369, 0.8644, 0.7868], ["O", 0.0167, 0.379, 0.7964], ["O", 0.8433, 0.6625, 0.6577], ["O", 0.3398, 0.6417, 0.6574], ["Dy", 0.2657, 0.2902, 0.8749], ["O", 0.6907, 0.0958, 0.7897], ["Ta", 0.4698, 0.6184, 0.9321], ["O", 0.131, 0.8156, 0.9586], ["O", 0.0945, 0.3101, 0.852], ["O", 0.5969, 0.6381, 0.7965], ["O", 0.0196, 0.01, 0.6542]]}, "definitions": "The barrier for holes is the channel's valence edge less the insulator's, and that for electrons is the insulator's conduction edge less the channel's. By our own rule, the glass's valence edge passes over one filled level for every 20 anions, which in oxides usually puts it 0.2 to 0.7 eV under the highest, and with nitrogen can put it further. Its conduction edge passes over up to as many empty levels that are spread over fewer than ten atoms.", "run_times": ["r²SCAN and HSE06 on the channel's crystal in our DFT code (4 atoms): 11 s on 16 vCPUs (Intel Xeon).", "melt, quench and vibrations of the glass with PET-MAD, 6 runs (93 atoms): 1,343 to 2,155 s each on 4 vCPUs (AMD EPYC).", "r²SCAN relaxation of the glass in our DFT code, 6 runs (93 atoms): 147 to 464 s each on 16 vCPUs (AMD EPYC, Intel Xeon).", "levels of the glass in our DFT code, once with HSE06 and twice with dielectric-dependent PBE0, 6 runs (93 atoms): 203 to 456 s each on 16 vCPUs (AMD EPYC, Intel Xeon).", "melt and quench of the insulator on the channel with PET-MAD, 10 runs (276 atoms): 1,276 to 2,530 s each on 16 vCPUs (AMD EPYC).", "r²SCAN relaxation of the stack in our DFT code, 10 runs (366 atoms): 331 to 1,063 s each on 16 vCPUs (AMD EPYC, Intel Xeon)."]}